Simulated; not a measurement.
{"fragment": "H", "formula": "H", "covered_by": "(EtCp)*, 3 in the cell, or 1.9 a nm²", "abbreviations": {"EtCp": "ethylcyclopentadienyl, C7H9"}, "face": "Rh(111)", "about": "Part of a network of reactions for the thermal atomic layer deposition of Rh on itself. The slab was cut from the crystal at rev-vdW-DF2's lattice (a = 3.811 Å), and is 6.6 Å thick, with its lowest 50% of atoms held. In rev-vdW-DF2's tests of this slab with Cl, CO and an adatom, a finer k-mesh than the energies' moved an energy of adsorption by up to 0.01 eV (0.6%), a wider cell (where the site was the same) by 0.04 eV (2.1%), and more held layers by 0.06 eV (3.0%), where the percentages are of those energies' mean size. The clean slab has no moment in rev-vdW-DF2, but r²SCAN+rVV10 has a magnetic state that is 3 meV an atom lower, which isn't used.", "method": "Plane-wave PAW DFT in our DFT code. rev-vdW-DF2 made the structures and vibrations, from starts that learned potentials proposed, and r²SCAN+rVV10, optB88-vdW and RPBE are single points on those structures. optB88-vdW is close kin to rev-vdW-DF2, so their agreement shows little. RPBE has no dispersion, so it binds large fragments too weakly, to the slab and to each other. A star marks what is adsorbed. Energies are electronic, with no zero-point energy unless they say so. PET-MAD ran with D3 dispersion. The slab is Rh100, with its lowest 50 atoms held, in a cell of 1.57 nm² by 25 Å, with a dipole correction. Its k-mesh is 2×2 shifted for structures and 3×3 for energies, which are extrapolated from a Gaussian smearing of 0.2 eV. Each energy had a search for lower electronic states. rev-vdW-DF2's also tested for a magnet, and the other methods have spin only where it found one. In a bond or a structure the slab's atoms are marked (s) and the layer's (l), and z is from the slab's highest atom under the layer alone. Atoms count as bonded within 1.22 times the sum of their covalent radii plus 0.1 Å, and hollows of different stacking aren't told apart. Wavenumbers are with the slab held still, so by the reduced mass the stretch of a bond to one of its atoms is too low, by up to about half where that atom is much the lighter. The layer is held still too, so the stretch of a heavy atom's bond to one of its light atoms can be several times too low. The layer's copies are spectators, and whatever the equation names is added to them. Every structure has that same count, which stay whole on the slab but are arranged anew, and its energy is taken against the layer alone, as its own search arranged it, which needn't be the lowest way. What is added can squeeze the spectators into the rest of a small cell, which can cost more than on a wide face at this coverage. Only a metal atom that is added, bare or in a complex, may bond to spectators, and not if one of its ligands is their like. Any other bond to one counts as another species, and so as another step. Whether such a layer would form, or last at a process's temperature, isn't tested here.", "the_layer_alone_in_rev-vdW-DF2": {"copies_by_their_bonds": {"C to 1 Rh (×5)": 3}}, "known_errors": ["Against 9 binding energies of H, O and small molecules on Ru, Rh and Ir, derived from measurements, the mean absolute error was 0.33 eV (29% of the mean size) in rev-vdW-DF2, 0.49 (43%) in r²SCAN+rVV10, 0.33 (29%) in optB88-vdW and 0.29 (25%) in RPBE. In rev-vdW-DF2, all of them were too strong. RPBE's error is mostly that of NH₃ and two alkanes, which it binds too weakly or not at all. In rev-vdW-DF2, 7 differences between them of over 0.2 eV (0.61 on average) were 25% off, and 100% had the right sign. So rev-vdW-DF2 missed our pass mark (0.2 eV and 25%, with differences under 50% off and 85% right in sign). Trends between faces are barely tested. No measured case had a halogen, a precursor or a large ligand, or was on Mo or a compound.", "That check is of clean faces. Among spectators only two values were checked, water's binding among O on Ru and CO's barrier to burning among O on Rh (with 0.44 of a layer, against the measured 0.5), and the mean absolute error was 0.18 eV (20% of the mean size) in rev-vdW-DF2, 0.33 (37%) in r²SCAN+rVV10, 0.18 (21%) in optB88-vdW and 0.27 (30%) in RPBE. These are too few for a pass.", "A lower arrangement may exist. A fragment that is no step's reactant has seldom had such a start.", "Of 161 random states and tops on covered faces, a search twice as long from another seed found one lower by over 0.1 eV for 29 (18%), by 1.12 eV at most, and only a higher one for 25. It found one for 1 of the 2 that had none.", "In 14 random cases with no spin in the narrower cells, VASP's r²SCAN+rVV10 gave the saddles' heights over their two ends within 0.008 eV of this program's on average (1.0% of their mean size), and 0.04 eV at worst."], "search": "The learned potential PET-MAD relaxed 73 starts, and then 32 changes to the lowest. Some were set aside, as a spectator broke up (6 starts); it bonded to a spectator (3 starts). Another learned potential relaxed the lowest again. DFT relaxed 4 of the proposed structures.", "reaction": "0.5 H2(g) → H*", "its_energy_eV": {"covered": {"rev-vdW-DF2": -0.49, "r²SCAN+rVV10": -0.6, "optB88-vdW": -0.42, "RPBE": -0.31, "range": "0.29 eV, 64% of their mean size (0.18 eV without RPBE)", "signs": "agree"}, "clean": {"rev-vdW-DF2": -0.52, "r²SCAN+rVV10": -0.64, "optB88-vdW": -0.46, "RPBE": -0.37}}, "rise_from_the_clean_face_eV": {"rev-vdW-DF2": 0.03, "r²SCAN+rVV10": 0.04, "optB88-vdW": 0.03, "RPBE": 0.06, "range": "0.03 eV, of values near zero (0.01 eV without RPBE)", "signs": "too near zero to tell"}, "in_rev-vdW-DF2": {"bonded": "H to 3 Rh", "bonded_on_the_clean_face": "H to 3 Rh", "bonds_to_the_slab_Å": {"H1–Rh(s)": [1.82, 1.85, 1.89]}, "bader_charge_e": -0.18, "work_function_eV": {"the_layer_alone": 3.77, "with_it": 3.78}, "wavenumbers_cm-1": "689 803 1116", "to_the_nearest_spectators_Å": ["H1–H(l) 2.57", "H1–H(l) 3.60", "H1–H(l) 4.02"], "structure_Å": "H1 0.00 0.00 0.75; Rh(s) -0.02 -1.61 -0.23; Rh(s) -1.35 0.74 -0.22; Rh(s) 1.38 0.76 -0.22; H(l) 1.81 -0.86 2.37; H(l) -0.06 3.34 2.11; H(l) -3.17 1.95 2.26"}, "notes": ["Some of the clean face's values are from a cell of another width."], "run_times": ["a search for a fragment's layers with the learned potential PET-MAD (196 atoms): 5,414 s on 16 vCPUs (AMD EPYC).", "anneals by molecular dynamics, and relaxations with a learned potential, and not DFT (148 atoms): 151 s on one shared H100.", "relaxations with a learned potential, and not DFT, 2 runs (148 to 149 atoms): 2 s each on one shared H100.", "rev-vdW-DF2 relaxation of a slab in our DFT code, 8 runs (148 to 149 atoms): 280 to 813 s each on 16 vCPUs (AMD EPYC).", "rev-vdW-DF2 single point on a slab in our DFT code, with a search for lower electronic states, 4 runs (148 to 149 atoms): 108 to 1,848 s each on 16 vCPUs (AMD EPYC, Intel Xeon).", "a search for a fragment's poses with the learned potential PET-MAD (101 atoms): 57 s on 16 vCPUs (AMD EPYC).", "a search for a fragment's poses among spectators with the learned potential PET-MAD (149 atoms): 371 s on 16 vCPUs (Intel Xeon).", "r²SCAN+rVV10 single point on a slab in our DFT code, with a search for lower electronic states, 2 runs (148 to 149 atoms): 465 to 562 s each on 16 vCPUs (AMD EPYC).", "optB88-vdW single point on a slab in our DFT code, with a search for lower electronic states, 2 runs (148 to 149 atoms): 170 to 185 s each on 16 vCPUs (AMD EPYC).", "RPBE single point on a slab in our DFT code, with a search for lower electronic states, 2 runs (148 to 149 atoms): 119 to 149 s each on 16 vCPUs (AMD EPYC, Intel Xeon).", "rev-vdW-DF2 force constants of an adsorbate by finite differences in our DFT code (149 atoms): 367 s on 16 vCPUs (AMD EPYC)."]}